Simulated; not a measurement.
{"formula": "Sr2PdZn2P3", "space_group": "P6_3/mmc", "property": "orbital make-up of the electronic states", "method": {"name": "r²SCAN, with Löwdin's projections of the states", "program": "our DFT code", "known_error": "In our tests on 61 crystals, our DFT code and VASP agreed within 0.05 eV on a centre and 1 point on a share nine times in ten, but another choice of orbitals often changes a share by 10 to 60% of itself, and typically moves a centre by 0.1 eV, or by 0.3 for an early metal's d and 0.7 for a metal's p."}, "notes": ["Our DFT code projects the states on free atoms' orbitals, made orthogonal by Löwdin's method, and our own script averages over energy, so counts and shares are approximate.", "A shell's centre is the mean energy of the middle 80% of its filled states, over all its element's atoms, and its marks are the means around their 10% and 90% points. Its count includes its share of the bonds, so a formally empty shell has one too.", "In our tests against measurement (in arXiv:1505.05245 and arXiv:2007.11150), r²SCAN put the d states of Zn and Cd 1.6 to 3.2 eV too high.", "Energies are from the Fermi level, and states are counted down to −12 eV, or −17 for Zn 3d and P 3p. A shell may have gaps between its marks, so its centre is a mean and needn't be a level. Weight in a distant band can pull a mark far out, and the centre too.", "Densities of states are of both spins, and are converged to about 5%, except beside narrow peaks and in dips. Those at the Fermi level are averaged over about 0.1 eV, so beside a steep edge they take in its tail.", "The rest of the states lies in shells that aren't named, such as most elements' outer s, or in no orbital, as between the atoms. Most metals' empty p shells aren't projected on, so their neighbours' counts and shares take in part of that weight.", "The empty d shell of Sr is projected on for the shares, and not for the counts.", "The d shell of Sr is wide enough to take in part of the neighbours' states, so its weight at the Fermi level can be too high."], "values": {"filled_shells": {"Pd 4d": {"electrons_per_atom": 9.4, "centre_eV": -3.08, "lower_mark_eV": -4.7, "upper_mark_eV": -1.2}, "Zn 3d": {"electrons_per_atom": 10.0, "centre_eV": -7.06, "lower_mark_eV": -7.3, "upper_mark_eV": -6.7}, "P 3p": {"electrons_per_atom": 4.6, "centre_eV": -2.54, "lower_mark_eV": -5.1, "upper_mark_eV": -0.6}}, "states_at_the_fermi_level_per_eV_per_atom": 0.14, "mean_states_per_eV_per_atom_in_ranges_from_the_fermi_level": {"−1.5 to 0 eV": 0.57, "−0.3 to 0 eV": 0.34, "0 to 0.3 eV": 0.091, "0 to 1.5 eV": 0.075}, "shares_at_the_fermi_level_percent": {"P 3p": 46, "Pd 4d": 31, "Sr 4d": 16, "the rest": 7}, "states_at_the_fermi_level_per_eV_per_atom_of_its_element": {"Sr 4d": 0.09, "Pd 4d": 0.34, "Zn 3d": 0.001, "P 3p": 0.17}}, "structure": {"cell": {"a": 4.106, "c": 23.131}, "sites": [["Sr", "4e", 0, 0, 0.1533], ["Pd", "2c", "1/3", "2/3", 0.25], ["Zn", "4f", "1/3", "2/3", 0.5396], ["P", "2d", "1/3", "2/3", 0.75], ["P", "4f", "1/3", "2/3", 0.0686]], "relaxed_in": "r²SCAN", "starting_structure": "a calculated one, made by putting other elements into a structure from the Materials Project or the Crystallography Open Database and relaxing it with the learned potential PET-OMat"}, "ground_state": {"method": "r²SCAN", "program": "our DFT code", "energy_above_hull_meV_per_atom": 3, "magnetic_order": "none"}, "notes_on_the_results": {"notes": ["Within 1.5 eV of the Fermi level the density of states, per eV and atom and averaged over about 0.1 eV, is highest (0.79) at −1.30 eV. Within 1.5 eV of the Fermi level it is lowest (0.056) at +1.20 eV."]}, "run_times": {"this_property": ["Our DFT code, r²SCAN single point with density of states, 2 runs (16 atoms, 300 k-points, 972-point k-mesh for the density of states): 20 to 23 s each on 16 vCPUs (AMD EPYC).", "Of these, the runs added for the analysis of the shells (methods run: r²SCAN) used 6.1 vCPU-minutes.", "Of these, the runs added for the analysis of the Fermi level (methods run: r²SCAN) used 5.3 vCPU-minutes.", "A calculation may also rest on runs that weren't added for it."]}}